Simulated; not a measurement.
{"formula": "CaMo2O4", "space_group": "Fd-3m", "property": "refractive index and optical absorption", "method": {"name": "r²SCAN+U by independent particles, moved to HSE06's gap, without excitons, local fields, phonons or spin–orbit coupling", "program": "dft", "known_error": "We have no test on magnets, and in our tests on 54 other crystals with direct gaps over 1.2 eV, it missed the refractive index measured below the gap by 3% on average."}, "notes": ["In a magnet one shift for all transitions is crude, and those within an ion's own shell, which colour many such crystals, are missing. Its magnetic order, with its orbitals, has less symmetry than the given structure, and so adds to any difference between polarisations. Domains, or warmth, would average that part out.", "The onsets share the error of HSE06's gap. In our one test on a magnet of a 4d or 5d metal HSE06's gap was about 2 eV wider than the measured one, and in 44 magnetic insulators of 3d metals it missed by 0.7 eV on average.", "The remaining notes are on the crystal's structure and ground state.", "The gap in r²SCAN+U may be too narrow, but a U on Mo or W can also open a gap in a crystal that is really a metal.", "r²SCAN+U can choose the wrong magnetic order, or give one to a crystal that really has none."], "caution": "Some of these results are doubtful; see the notes after them.", "values": {"refractive_index_at_long_wavelengths": 2.13, "electronic_permittivity": 4.52, "refractive_index_at_589_nm": 2.2, "abbe_number": 21, "onset_of_direct_absorption_at_1_per_μm_eV": 3.47, "onset_above_band_gap_eV": 0.54, "onset_of_direct_absorption_at_10_per_μm_eV": 4.04, "direct_absorption_at_589_nm_per_μm": 0, "efficiency_of_an_ideal_solar_cell_0.5_μm_thick_by_direct_absorption_percent": 1.6}, "structure": {"origin_choice": 2, "cell": {"a": 9.142}, "sites": [["Ca", "8a", 0.125, 0.125, 0.125], ["Mo", "16d", 0.5, 0.5, 0.5], ["O", "32e", 0.2656, 0.2656, 0.2656]], "relaxed_in": "r²SCAN+U (U = 2.7 eV on Mo)", "starting_structure": "a calculated one from the Materials Project"}, "ground_state": {"method": "r²SCAN+U", "program": "dft", "energy_above_hull_meV_per_atom": 34, "magnetic_order": "antiferromagnetic"}, "notes_on_the_results": {"notes": ["Every transition is moved down by 0.21 eV, which makes the least direct gap 3.00 eV, as in HSE06. The band gap in HSE06 is 2.93 eV, and without phonons nothing is absorbed between the two.", "The transition across r²SCAN+U's least direct gap is forbidden or nearly so: its Kane energy 2|p|²/m is under 0.01 eV. The first transition at that point whose mean Kane energy is 1 eV or more lies 2.42 eV higher.", "Direct absorption that is under 1 per μm, but can still matter in a thick piece, begins at the least direct gap of 3.00 eV.", "The polarisations' onsets lie close together: their spread, from where one reaches 1 per μm to where all do, is 0.05 eV.", "Up to 10 eV, the mean ε₂, smoothed, has peaks of 1.9 at 4.6 eV and 7.1 at 7.4 eV.", "Sunlight (AM1.5G) offers 2.3 mA/cm² above the band gap of 2.93 eV, of which a film 500 nm thick on a mirror, with no reflection at its front, absorbs 0.7. With only the radiative loss of a perfect absorber with that gap, a film's efficiency would be 1.6%.", "The order of its spins splits polarisations that the given structure makes alike, so the spread of the onsets is unsure, and the birefringence may owe something to that order.", "HSE06 can hold up moments and open a false gap in a compound of a 4d or 5d metal that is really a metal, as many ruthenates and molybdates are.", "The remaining notes are on the crystal's structure and ground state.", "The crystal lies 34 meV per atom above another structure of this formula, one from the Materials Project in space group Pnma.", "In its magnetic order, a distortion strains the crystal by up to 2.2% and shifts atoms by up to 0.06 Å, which is averaged out in the structure that is given.", "A U works against bonds between atoms of Mo or W, and favours moments in their place: in our tests with r²SCAN, it removed the pairs of MoO₂'s measured structure, and took the real La₂Mo₂O₇ from 9 to 67 meV per atom above the hull. Here such atoms have moments and lie near enough to bond, so those moments, the structure and any gap may be false, and the crystal may seem more stable than it is."]}, "run_times": {"this_property": ["HSE06 single point with band energies (28 atoms, 18 k-points, bands at 4 k-points, spin-polarised): 2.9 min on 16 vCPUs (AMD EPYC).", "PBEsol+U single point (28 atoms, 8 k-points, spin-polarised): 10 s on 4 vCPUs (AMD EPYC).", "HSE06 single point (28 atoms, 18 k-points, spin-polarised): 76 s on 16 vCPUs (AMD EPYC).", "r²SCAN+U single point with independent-particle optics, 2 runs (28 atoms, 96 k-points, spin-polarised): 28 s (1 k-point for the optics, 104 empty bands) and 15 min (143 empty bands) on 16 vCPUs.", "Together these used 5.3 vCPU-hours."]}}